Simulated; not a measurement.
{"formula": "V(PO4)Cl", "space_group": "C2/c", "property": "magnetic ground state among collinear orders", "method": {"name": "r²SCAN+U (U = 1 eV on V)", "program": "dft", "known_error": "On oxides and halides with a U in our tests, it told rightly whether a magnet has a net moment or is an antiferromagnet in 158 of 184, missed measured ordered moments by 0.3 μB on average, and gave an order to 10 of 11 that really have none. Its competing phases and elements may have used any of our builds. Put on one zero, their energies agreed within 0.13 meV per atom in nine of ten, but about one magnetic run in fifty ended in another state."}, "notes": ["The moments are spins alone, and a site's is that within a sphere whose radius is about 0.4 of its atom's shortest bond.", "A label such as O2 counts that element's sites, in the structure's order.", "A U can give moments to a compound with one d electron that really has none, as it does the metal SrVO₃, and VO₂, whose ions really pair."], "caution": "Some of these results are doubtful; see the notes after them.", "values": {"magnetic_order": "antiferromagnetic", "kind_of_order_is_decided_in_this_method": true, "net_moment_μB_per_formula_unit": 0.0, "site_moments_μB": {"V": [0.8, -0.8], "O2": [0.03, -0.03]}, "list_of_orders": [{"order": "the ground state's order (spins opposed in all of the V–V pairs at 4.14 Å and all at 5.23 Å)", "energy_meV_per_magnetic_atom": -3.8}, {"order": "spins opposed in all of the V–V pairs at 4.14 Å and half at 5.23 Å", "energy_meV_per_magnetic_atom": -2.6}, {"order": "spins opposed in all of the V–V pairs at 4.14 Å and none at 5.23 Å", "energy_meV_per_magnetic_atom": -1.6}, {"order": "spins opposed in half of the V–V pairs at 4.14 Å and none at 5.23 Å", "energy_meV_per_magnetic_atom": -0.8}, {"order": "parallel spins", "energy_meV_per_magnetic_atom": 0}]}, "structure": {"cell": {"a": 7.331, "b": 7.47, "c": 7.607, "beta": 112.71}, "sites": [["V", "4c", 0.25, 0.25, 0], ["P", "4e", 0, 0.0864, 0.25], ["O", "8f", 0.0614, 0.2008, 0.1183], ["O", "8f", 0.1719, 0.0412, 0.8672], ["Cl", "4e", 0, 0.5924, 0.25]], "relaxed_in": "r²SCAN+U (U = 1 eV on V)", "starting_structure": "a calculated one, made by putting other elements into a structure from the Materials Project or the Crystallography Open Database and relaxing it with the learned potential PET-OMat"}, "ground_state": {"method": "r²SCAN+U", "program": "dft", "energy_above_hull_meV_per_atom": 33}, "notes_on_the_results": {"notes": ["By their coarse meshes of k-points, the list's energies can be several meV off.", "Spins are opposed in all of the V–V pairs at 4.14 Å and in all at 5.23 Å. The spins form alternating (100) layers, 3.4 Å apart.", "This is the lowest state found from nine collinear starts. The list's distances and energies, per V, are from rougher runs with fewer k-points, on the structure relaxed from parallel spins. With the full k-points, and relaxed only where that promised a gain, this state lies 3.8 meV per V below parallel spins. Relaxing this order promised next to no gain, so its structure is the one to which the parallel start relaxed. The list leaves out further states, from +1.0 up.", "The electrons with a U may settle in several states, and this is the lowest that a search found in this cell."]}}